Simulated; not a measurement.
{"material": "Pmc2₁ ScAlN₂(100) on P6₃/mmc Ti(0001)", "what": "A dielectric film's permittivity, and the inverse capacitance of its ideal interface, calculated in r²SCAN+rVV10", "check_against_measurements": "The interface capacitance from this method failed its check against measurements, so it is only an ideal, abrupt interface's and shouldn't be taken for a real device's. On six measured capacitors it did worse than guessing, being about 60 m²/F too low for two of amorphous Al₂O₃, for which sapphire stood in, and from 7 too low to 9 too high for the others. The permittivities were far better than guessing, but also missed the bars that were set beforehand: the static one through a few crystals with soft modes, and the electronic one narrowly.", "cell": {"method": "Both lattices are from r²SCAN+rVV10 in VASP, and the electrode is strained to fit the film. This is the pair's smallest fit, whose faces needn't be those that would grow. The learned potential PET-MAD, with D3's dispersion, relaxed 32 placings and chose the endings and how the two lie. r²SCAN+rVV10 in our DFT code then relaxed the stack to 0.01 eV/Å, within any symmetry that it nearly had, and with the electrode's last 3 Å held where that potential left it. The DFT runs have no spin. It wasn't searched for unstable modes, and nothing tests whether the two would react.", "film": {"bulk_lattice_lengths_A": [3.322, 5.916, 4.934], "atoms": 56, "thickness_between_outer_atoms_A": 21.8, "plane_at_the_interface_before_relaxing": "2 Al and 2 N"}, "electrode": {"bulk_lattice_lengths_A": [2.93, 2.93, 4.638], "atoms": 20, "thickness_between_outer_atoms_A": 9.2, "plane_at_the_interface_before_relaxing": "4 Ti", "strain_in_the_plane": "+0.9% and −2.8%"}, "shortest_distance_across": "2.20 Å, from the electrode's Ti to the film's N"}, "warnings": ["The film is one ordered cell that stands in for an alloy, and its face is named on that cell's axes."], "with_frozen_ions": {"method": "r²SCAN+rVV10, with electrons and then holes drawn in by a charged sheet over the film. The ions are frozen.", "program": "our DFT code", "no_value": "The gate changed the filling of the film's own levels by more than our limit, which is 2% of the added carriers, with both electrons and holes. That says nothing of a real stack's leakage, since this functional's gaps are too narrow and the levels may belong to the film's cut faces."}, "bulk_crystal": {"method": "The dielectric response of the film's bulk crystal in r²SCAN+rVV10, along the film's normal, at 0 K and in a fixed cell", "program": "our DFT code", "known_error": "Against measurements, the electronic value was 5% too high on average (41 crystals). The static one was a median of 5% off (43), but up to 60% too high where a mode is soft, and over three times too high in rutile.", "pressure_at_this_lattice_GPa": -0.7, "static_permittivity": 10.5, "electronic_permittivity": 5.41}, "structure": {"about": "As relaxed above. The first 56 atoms are the film's.", "cell_in_the_plane_A": [[4.934, 0.0], [0.0, 5.916]], "symbols": "Sc Sc N N Al Al N N Sc Sc N N Al Al N N Sc Sc N N Al Al N N Sc Sc N N Al Al N N Sc Sc N N Al Al N N Sc Sc N N Al Al N N Sc Sc N N Al Al N N Ti Ti Ti Ti Ti Ti Ti Ti Ti Ti Ti Ti Ti Ti Ti Ti Ti Ti Ti Ti", "positions_A": "5.00 4.90 38.52; 2.53 1.01 38.52; 2.15 4.95 38.37; 4.61 0.96 38.37; 2.61 3.92 36.84; 0.14 1.99 36.84; 4.50 3.79 36.89; 2.04 2.13 36.89; 5.00 4.88 35.21; 2.54 1.03 35.21; 2.23 4.83 35.16; 4.70 1.09 35.16; 2.64 3.90 33.53; 0.18 2.02 33.53; 4.53 3.79 33.54; 2.06 2.12 33.54; 5.02 4.88 31.88; 2.55 1.03 31.88; 2.24 4.83 31.87; 4.71 1.08 31.87; 2.65 3.90 30.22; 0.18 2.01 30.22; 4.53 3.79 30.21; 2.06 2.12 30.21; 5.02 4.88 28.56; 2.56 1.03 28.56; 2.25 4.83 28.55; 4.71 1.08 28.55; 2.65 3.90 26.90; 0.18 2.01 26.90; 4.53 3.79 26.89; 2.06 2.12 26.89; 5.02 4.88 25.24; 2.55 1.03 25.24; 2.24 4.83 25.24; 4.71 1.08 25.24; 2.65 3.90 23.60; 0.18 2.02 23.60; 4.53 3.80 23.56; 2.06 2.12 23.56; 5.00 4.89 21.90; 2.54 1.02 21.90; 2.23 4.82 21.95; 4.70 1.09 21.95; 2.62 3.88 20.33; 0.15 2.03 20.33; 4.51 3.82 20.19; 2.04 2.10 20.19; 4.88 4.90 18.46; 2.42 1.01 18.46; 2.15 4.84 18.78; 4.62 1.07 18.78; 2.42 3.98 17.18; 4.89 1.93 17.18; 4.22 3.67 16.71; 1.75 2.24 16.71; 3.47 2.22 6.00; 2.70 0.74 8.18; 3.44 2.24 10.58; 2.69 0.74 12.86; 3.32 2.24 15.17; 3.47 5.17 6.00; 2.70 3.70 8.18; 3.41 5.17 10.56; 2.69 3.75 12.96; 3.55 5.27 15.17; 1.00 3.70 6.00; 0.23 2.22 8.18; 0.98 3.67 10.58; 0.23 2.16 12.96; 0.86 3.67 15.17; 1.00 0.74 6.00; 0.23 5.17 8.18; 0.95 0.75 10.56; 0.22 5.17 12.86; 1.09 0.65 15.17"}, "run_times": ["structure search with the learned potential PET-MAD and D3 (76 atoms): 131 s on 16 vCPUs (AMD EPYC).", "r²SCAN+rVV10 relaxation of the stack in our DFT code (76 atoms): 160 s on 16 vCPUs (AMD EPYC).", "r²SCAN+rVV10 gating of the stack with frozen ions in our DFT code, 2 runs (76 atoms): 276 to 302 s each on 16 vCPUs (AMD EPYC).", "r²SCAN+rVV10 dielectric response of the bulk crystal in our DFT code (8 atoms): 21 s on 16 vCPUs (AMD EPYC)."]}